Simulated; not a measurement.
{"formula": "InGaO3", "space_group": "P6_3/mmc", "property": "point defect", "of": {"defect": "interstitial O"}, "method": {"name": "HSE06 supercell at one k-point, with the atoms relaxed from where r²SCAN left them after a search in PBEsol, and corrected for its size, with r²SCAN's changes of energy in a larger supercell of 190 atoms", "program": "VASP 6.6.1, with our DFT code for the band gap and the permittivities, and pydefect 0.10.1 for the correction", "known_error": "This sort of defect wasn't checked systematically, but donors' levels deeper than 0.1 eV were 0.3 eV from measured ones on average, and anion vacancies' 0.5 eV; those tests had no larger supercell and no relaxation in the hybrid."}, "notes": ["Charges from +2 to −2 were calculated, in a supercell of 90 atoms whose images lie 10.0 Å apart. There, at one mean-value k-point, away from Γ, VASP relaxed 20 defect structures with PBEsol, and then, with r²SCAN, the best at each charge that the defect held. A relaxation stops, often at its first step in the second functional, once it is predicted to gain under 4 meV more in the first or 8 meV in the second, and that gain is counted. One that runs out of steps may have up to 50 meV left. The size correction (after Kumagai and Oba) uses a static permittivity of 9.6 to 16.1 by axis.", "Each charge's spin was chosen at a k-point that splits degenerate levels, and in PBEsol unless another came close there, so a higher one may be the true one. Only its likeliest places were calculated, so a lower one may have been missed. Only the nearest neighbours are listed, so longer bonds may be left out.", "The remaining notes are on the crystal's structure and ground state.", "The gap of an oxide of Zn, Cd, In or tetravalent Sn in r²SCAN is often half the real one."], "caution": "Some of these results are doubtful; see the notes after them.", "values": {"host_band_gap_eV": 3.28, "stable_charges": [2, 1, 0, -2], "transition_levels": [{"charges": "+2/+1", "above_valence_band_eV": 0.65, "below_conduction_band_eV": 2.63}, {"charges": "+1/0", "above_valence_band_eV": 1.07, "below_conduction_band_eV": 2.21}, {"charges": "0/-2", "above_valence_band_eV": 2.74, "below_conduction_band_eV": 0.54}], "capture_of_a_carrier": {"charge_before": 1, "captures": "electron", "zero_phonon_line_eV": 2.21, "relaxation_energy_eV": 1.88, "mean_phonon_energy_meV": null, "huang_rhys_factor": null, "classical_barrier_to_nonradiative_capture_eV": null, "emission_peak_if_radiative_eV": null, "emission_width_at_300_K_eV": null}}, "structure": {"cell": {"a": 3.321, "c": 12.045}, "sites": [["In", "2a", 0, 0, 0], ["Ga", "2c", "1/3", "2/3", 0.25], ["O", "2b", 0, 0, 0.25], ["O", "4f", "1/3", "2/3", 0.0875]], "relaxed_in": "r²SCAN", "starting_structure": "a measured one from the Crystallography Open Database"}, "ground_state": {"method": "r²SCAN", "program": "our DFT code", "energy_above_hull_meV_per_atom": 0, "magnetic_order": "none"}, "notes_on_the_results": {"notes": ["VASP then relaxed the perfect cell and six of the defect's structures in HSE06, on the same lattice. The perfect cell's atoms hardly moved. The valence-band top is the perfect cell's highest level, moved by r²SCAN's step from its k-point to the true top, and the gap of 3.3 eV is HSE06's by our DFT code.", "With r²SCAN, VASP also relaxed the states that are stable or nearly so in a larger supercell, of 190 atoms whose images lie 13.8 Å apart, and corrected them likewise. That changed their energies by −0.18 eV at +2, −0.15 eV at +1, −0.13 eV at 0, −0.18 eV at −1 and −0.34 eV at −2. HSE06 wasn't run in that cell, and its energies at those charges are given the same changes. A still larger cell might move a level by up to as much again, either way.", "As the Fermi level rises through the gap, the defect's charge goes from +2 to +1, then 0, then −2. (+2/+1) lies 0.65 eV above the valence-band top and 2.63 eV below the conduction-band bottom. (+1/0) lies 1.07 eV above the valence-band top and 2.21 eV below the conduction-band bottom. (0/−2) lies 2.74 eV above the valence-band top and 0.54 eV below the conduction-band bottom. It takes more than one electron at once (negative U), and there the charge −1 lies 0.42 eV higher.", "Counting from the valence-band top, the study from r²SCAN's energies, in the same gap, has (+2/+1) at 0.45 eV; (+1/0) at 1.13 eV; (0/−2) at 2.65 eV.", "At a charge of −2, it has 3 Ga at 1.82 Å. At a charge of 0, it has 1 O at 1.42 Å, and one O atom has moved 0.8 Å away from it. At a charge of +1, with one unpaired electron and 83% of the atoms' spin on two O, it has 1 O at 1.32 Å. At a charge of +2, it has 2 O at 1.40 to 1.44 Å.", "The defect's own relaxation in HSE06 gained 0.09 eV at +2, 0.08 eV at +1, 0.05 eV at 0, 0.05 eV at −1 and 0.07 eV at −2.", "At a charge of +1 the defect can capture an electron from the conduction-band bottom, which frees 2.21 eV. The atoms then rearrange, by 11.0 amu^½ Å in mass-weighted distance, and give 1.88 eV to phonons, so the emission peaks at 0.33 eV. Of that relaxation, 0.30 eV is the correction for the cell's size, mostly for the ions' polarisation beyond it. The motion and its forces are only those within the cell. An atom moves by 1.5 Å or more, so that distance is too long if a like site lies nearer. By the forces that set off that motion, the phonons' mean energy is 81 meV, and so the Huang–Rhys factor is 23. That makes the band 0.92 eV wide at half its height in the cold, and 0.96 eV at 300 K. The two states' parabolas cross 0.01 eV up, which is the classical barrier to capture without light. Any error in HSE06's gap passes into these energies. One pair of parabolas doesn't describe so long a move, so the phonons' energy, the Huang–Rhys factor and the barrier can't be trusted. By these energies so much of what the capture frees goes to phonons that it would hardly give light, so its peak and width are only for information. In our one test, HSE06 put the emission of C in GaN 0.6 eV too low.", "In the study in r²SCAN, the last hole at a charge of +2 is bound hardly more deeply, if at all, than one that traps itself in the perfect crystal, which gains 0.58 eV with its self-interaction avoided. So it may belong or pass to the host, and that charge may not be stable. HSE06 often makes so wide a gap too narrow, by a few tenths of an eV or, in the widest, by over 2 eV, so levels may lie further from one edge or both than is given, and one just inside the true gap may be missed."]}, "run_times": {"this_property": ["Our DFT code, r²SCAN single point (10 atoms, 98 k-points): 6 s on 4 vCPUs (Intel Xeon Platinum 8259CL).", "Our DFT code, HSE06 single point with band energies (10 atoms, 98 k-points, bands at 5 k-points): 22 s on 16 vCPUs (AMD EPYC).", "Our DFT code, r²SCAN single point with band energies (10 atoms, 243 k-points, bands at 4 k-points): 4 s on 4 vCPUs (AMD EPYC 9R05).", "Our DFT code, r²SCAN DFPT Γ-point phonons, permittivity and Born charges with their ground state (10 atoms, 192 k-points, further k-points of its own for the field's response): 4 s on one H100 GPU.", "pydefect, finite-size charge corrections, 39 runs: 2 to 4 s each on 4 vCPUs (AMD EPYC), summing to 1.7 min.", "Its runs, timed or not, include those on the perfect crystal, and the semilocal search for the defect's structures."]}}